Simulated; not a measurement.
{"material": "amorphous Sn₀.₉Si₀.₁O₂ on InGaAs₂", "family": "amorphous insulators on silicon, germanium and other cubic channels", "design": {"channel": "InGaAs2", "host": "Sn", "guest": "Si", "share": 0.1, "nitrogen": 0}, "what": "one periodic stack of amorphous Sn₀.₉Si₀.₁O₂ and InGaAs₂(001), with two interfaces", "formula": "Ga24In24Sn45As40O112Si5", "method": "A stack is periodic, with two abrupt interfaces on InGaAs₂(001), and has no native oxide, interlayer, hydrogen or fixed charge. Both of the channel's faces end in Ga and In. The insulator has just enough extra anions to take the electrons of the faces' cut bonds. The channel is an unstrained, ordered cell of eight atoms, and not a random alloy. The insulator was melted and quenched between the faces by the learned potential PET-MAD, with every mass set to 25 u, under restraints that keep the channel whole, its back bonds free of anions, the anions apart and the film unpolarised. Then r²SCAN relaxed it for up to about eight steps at one k-point, with the channel's inner planes held, and lined up the two sides by the potentials at their atoms. The insulator's edges are medians over 6 cells of the glass alone, which PET-MAD quenched and r²SCAN relaxed. They are from PBE0 with 1/ε∞ of exact exchange, in one snapshot of PET-MAD's zero-point and 300 K vibrations. The channel's edges are HSE06's at r²SCAN's lattice, with the valence edge raised as spin–orbit coupling raises r²SCAN's. The code is our DFT code, but for the channel's lattice and spin–orbit shift and the glass's ε∞, which are VASP's.", "check_against_measurements": {"summary": "This method failed its check, against internal photoemission from one group on 12 channels and photoemission from seven groups on silicon. Between channels, a change in the insulator's conduction edge over the channel's valence edge was 0.68 eV off (root mean square), where 0.5 was allowed and predicting no change gives 0.70. A change of insulator was 0.69 eV off for electrons, against 0.64, and 0.87 for holes, against 0.92. Without silica, both were about twice as far off as predicting no change. Against internal photoemission, the conduction edges of insulators other than silica lay 0.5 eV too low on silicon, on average, and 0.5 eV too high on germanium. Barriers for holes were 0.7 eV too high on average, and Al₂O₃'s and HfO₂'s on silicon 0.9 to 2.3 eV too high. Nine of the alloy channels weren't compared, SiGe among them. The channel's gap, which the barrier for electrons subtracts, is unchecked, as are the density, the permittivity and the bonds.", "properties": {}}, "caveats": ["The potential feels no long-range field, and it sets where the ions near the interface end up, and so the interface's dipole. Melting eight pairs again in r²SCAN moved their mean barriers by up to 0.7 eV, and the standard errors leave that out.", "A stack has a gap if r²SCAN gives it over 0.3 eV at its one k-point. The others are averaged in, and the mean is unsound if they are the majority.", "By our own rule, a cell is partly crystallised if its cations' strongest Bragg peak is over half a perfect crystal's. Glassy ones have 0.15 to 0.4 of it, and some lie between.", "The hybrid's gaps of these glasses can miss those of real films by about 2 eV either way. Silica's is 9.9 eV against a measured 8.9 (Afanas'ev and Stesmans, 2000)."], "this_stack": {"electron_barrier_ev": -0.2, "hole_barrier_ev": 3.154, "r2scan_gap_at_one_k_point_ev": 0.377}, "mean_of_all_stacks": {"electron_barrier_ev": null, "hole_barrier_ev": null, "percent_with_a_gap": 10.0}, "partly_crystallised": false, "strongest_bragg_peak_of_the_cations": 0.194, "mean_atom_of_the_channel_faces": {"bonds_to_insulator_anions": 2.375, "bonds_to_insulator_cations": 0.0, "bonds_along_the_face": 0.0, "share_with_under_four_bonds": 0.0}, "largest_force_left_ev_angstrom": 0.163, "quench_ps": 14.1, "structure_from_learned_potential": {"lattice_angstrom": [[11.782, 0.0, 0.0], [0.0, 11.782, 0.0], [0.0, 0.0, 33.337]], "sites_fractional": [["Ga", 0.9648, 0.9643, 0.4367], ["In", 0.2354, 0.2522, 0.4384], ["Ga", 0.9999, 0.5351, 0.4416], ["In", 0.233, 0.7321, 0.4504], ["Ga", 0.5344, 0.0346, 0.4335], ["In", 0.7423, 0.2494, 0.4359], ["Ga", 0.5227, 0.5189, 0.4395], ["In", 0.727, 0.7374, 0.4564], ["As", 0.1093, 0.3909, 0.3991], ["As", 0.3863, 0.1364, 0.3945], ["As", 0.1147, 0.8658, 0.3989], ["As", 0.3836, 0.6357, 0.401], ["As", 0.6193, 0.3829, 0.3929], ["As", 0.8901, 0.1281, 0.3972], ["As", 0.6209, 0.8714, 0.3992], ["As", 0.8709, 0.641, 0.3991], ["Ga", 0.0017, 0.2537, 0.3535], ["In", 0.2492, 0.9986, 0.3549], ["Ga", 0.9982, 0.7487, 0.3539], ["In", 0.2558, 0.507, 0.3547], ["Ga", 0.5038, 0.2546, 0.3515], ["In", 0.7508, 0.9988, 0.3542], ["Ga", 0.4986, 0.7577, 0.355], ["In", 0.7576, 0.5069, 0.3527], ["As", 0.1151, 0.125, 0.3092], ["As", 0.385, 0.375, 0.3092], ["As", 0.1151, 0.625, 0.3092], ["As", 0.385, 0.875, 0.3092], ["As", 0.6151, 0.125, 0.3092], ["As", 0.885, 0.375, 0.3092], ["As", 0.6151, 0.625, 0.3092], ["As", 0.885, 0.875, 0.3092], ["Ga", 0.0, 0.0, 0.2651], ["In", 0.25, 0.25, 0.2651], ["Ga", 0.0, 0.5, 0.2651], ["In", 0.25, 0.75, 0.2651], ["Ga", 0.5, 0.0, 0.2651], ["In", 0.75, 0.25, 0.2651], ["Ga", 0.5, 0.5, 0.2651], ["In", 0.75, 0.75, 0.2651], ["As", 0.1151, 0.375, 0.2209], ["As", 0.385, 0.125, 0.2209], ["As", 0.1151, 0.875, 0.2209], ["As", 0.385, 0.625, 0.2209], ["As", 0.6151, 0.375, 0.2209], ["As", 0.885, 0.125, 0.2209], ["As", 0.6151, 0.875, 0.2209], ["As", 0.885, 0.625, 0.2209], ["Ga", 0.0, 0.25, 0.1767], ["In", 0.25, 0.0, 0.1767], ["Ga", 0.0, 0.75, 0.1767], ["In", 0.25, 0.5, 0.1767], ["Ga", 0.5, 0.25, 0.1767], ["In", 0.75, 0.0, 0.1767], ["Ga", 0.5, 0.75, 0.1767], ["In", 0.75, 0.5, 0.1767], ["As", 0.1151, 0.125, 0.1325], ["As", 0.385, 0.375, 0.1325], ["As", 0.1151, 0.625, 0.1325], ["As", 0.385, 0.875, 0.1325], ["As", 0.6151, 0.125, 0.1325], ["As", 0.885, 0.375, 0.1325], ["As", 0.6151, 0.625, 0.1325], ["As", 0.885, 0.875, 0.1325], ["Ga", 0.0002, 0.9976, 0.087], ["In", 0.2586, 0.2413, 0.0888], ["Ga", 0.0072, 0.4992, 0.0876], ["In", 0.242, 0.7539, 0.0875], ["Ga", 0.5054, 0.9976, 0.0868], ["In", 0.7505, 0.2492, 0.0888], ["Ga", 0.5028, 0.5027, 0.0881], ["In", 0.7486, 0.7515, 0.0859], ["As", 0.1285, 0.3679, 0.0459], ["As", 0.3974, 0.126, 0.042], ["As", 0.1296, 0.895, 0.0432], ["As", 0.3833, 0.6265, 0.0465], ["As", 0.6302, 0.3841, 0.0436], ["As", 0.8723, 0.1186, 0.0438], ["As", 0.6253, 0.8885, 0.0398], ["As", 0.8966, 0.6316, 0.0437], ["Ga", 0.008, 0.2333, 0.0064], ["In", 0.2731, 0.0337, 0.9849], ["Ga", 0.9923, 0.787, 0.002], ["In", 0.2886, 0.4712, 0.0022], ["Ga", 0.5221, 0.2523, 0.0011], ["In", 0.7498, 0.0163, 0.9829], ["Ga", 0.485, 0.7724, 0.0045], ["In", 0.7933, 0.4795, 0.0005], ["O", 0.6976, 0.9208, 0.6944], ["Sn", 0.7533, 0.2575, 0.7492], ["O", 0.1727, 0.9113, 0.9517], ["Sn", 0.0694, 0.2749, 0.8068], ["O", 0.9104, 0.9076, 0.9769], ["O", 0.386, 0.19, 0.776], ["O", 0.0306, 0.5392, 0.7527], ["O", 0.5221, 0.773, 0.7283], ["O", 0.6376, 0.9624, 0.7759], ["O", 0.219, 0.1877, 0.8364], ["O", 0.9167, 0.2452, 0.7732], ["O", 0.0568, 0.1616, 0.7136], ["O", 0.1482, 0.6492, 0.806], ["O", 0.1852, 0.3381, 0.7702], ["Sn", 0.1911, 0.6258, 0.7447], ["O", 0.6571, 0.8671, 0.5072], ["Sn", 0.214, 0.2032, 0.8978], ["Sn", 0.4048, 0.7801, 0.6362], ["O", 0.281, 0.3582, 0.893], ["O", 0.1786, 0.7496, 0.8853], ["O", 0.0964, 0.4063, 0.6326], ["Si", 0.4141, 0.3353, 0.5032], ["O", 0.5157, 0.1595, 0.6433], ["O", 0.6254, 0.1354, 0.4627], ["Sn", 0.9649, 0.5029, 0.623], ["O", 0.8411, 0.5678, 0.7911], ["Sn", 0.6122, 0.1307, 0.9071], ["Sn", 0.2561, 0.7695, 0.8295], ["O", 0.9577, 0.648, 0.5885], ["O", 0.831, 0.4245, 0.6455], ["Sn", 0.0106, 0.7336, 0.8992], ["O", 0.3225, 0.1387, 0.9364], ["O", 0.1752, 0.0945, 0.4608], ["O", 0.5266, 0.2607, 0.8889], ["O", 0.4776, 0.4223, 0.8048], ["O", 0.4127, 0.9776, 0.7897], ["Sn", 0.5764, 0.013, 0.6608], ["Sn", 0.8645, 0.5389, 0.7305], ["Sn", 0.9192, 0.3452, 0.5211], ["O", 0.6149, 0.4959, 0.5737], ["Sn", 0.0014, 0.5625, 0.813], ["O", 0.185, 0.9291, 0.8254], ["O", 0.5505, 0.0474, 0.5442], ["O", 0.8936, 0.0043, 0.8056], ["Sn", 0.2954, 0.8093, 0.9284], ["O", 0.4482, 0.8418, 0.5425], ["Sn", 0.0055, 0.8161, 0.5996], ["O", 0.6231, 0.6037, 0.4659], ["O", 0.3679, 0.6593, 0.9342], ["O", 0.5704, 0.7159, 0.8982], ["O", 0.3313, 0.5384, 0.7645], ["O", 0.4816, 0.0161, 0.7129], ["O", 0.9635, 0.9386, 0.7109], ["O", 0.4375, 0.4048, 0.4624], ["O", 0.7767, 0.0648, 0.5313], ["O", 0.46, 0.9739, 0.4798], ["O", 0.0899, 0.0942, 0.789], ["Sn", 0.0955, 0.1547, 0.6578], ["O", 0.9159, 0.9397, 0.5706], ["O", 0.2439, 0.9792, 0.7365], ["O", 0.0934, 0.7646, 0.7267], ["O", 0.2547, 0.8718, 0.4916], ["O", 0.6137, 0.6688, 0.7941], ["Sn", 0.1619, 0.8954, 0.6911], ["O", 0.8173, 0.37, 0.8957], ["O", 0.3831, 0.8683, 0.9772], ["O", 0.7548, 0.5765, 0.8675], ["O", 0.0585, 0.2888, 0.913], ["Sn", 0.4819, 0.5093, 0.6098], ["Sn", 0.5329, 0.1006, 0.764], ["O", 0.0449, 0.2763, 0.4884], ["O", 0.7299, 0.0435, 0.6288], ["O", 0.0978, 0.1222, 0.9806], ["Sn", 0.2643, 0.0662, 0.7921], ["Sn", 0.5587, 0.8765, 0.8865], ["O", 0.0993, 0.7807, 0.5489], ["O", 0.9561, 0.5848, 0.6785], ["O", 0.8112, 0.1155, 0.7186], ["Si", 0.2698, 0.5344, 0.5416], ["O", 0.0847, 0.6466, 0.4687], ["Sn", 0.7606, 0.6974, 0.8265], ["Sn", 0.9549, 0.0825, 0.751], ["O", 0.3188, 0.8231, 0.686], ["O", 0.5206, 0.507, 0.9148], ["O", 0.982, 0.9961, 0.4917], ["Sn", 0.2826, 0.792, 0.544], ["Sn", 0.6438, 0.1795, 0.5239], ["Sn", 0.0095, 0.6386, 0.5259], ["O", 0.9385, 0.3665, 0.979], ["O", 0.2928, 0.6467, 0.5109], ["O", 0.9733, 0.9032, 0.8905], ["O", 0.7596, 0.4117, 0.7285], ["O", 0.5133, 0.8993, 0.6263], ["O", 0.9436, 0.7014, 0.8455], ["Sn", 0.0717, 0.1244, 0.5135], ["O", 0.936, 0.1149, 0.6374], ["Sn", 0.8951, 0.2247, 0.8963], ["Sn", 0.6777, 0.8117, 0.7438], ["O", 0.4165, 0.3546, 0.9763], ["Sn", 0.0218, 0.002, 0.9438], ["O", 0.5583, 0.6655, 0.9743], ["O", 0.1877, 0.5087, 0.9543], ["Si", 0.5376, 0.9262, 0.5219], ["Sn", 0.7223, 0.3952, 0.6023], ["Sn", 0.9496, 0.7531, 0.6903], ["Sn", 0.837, 0.9094, 0.5146], ["Sn", 0.8415, 0.1057, 0.5858], ["O", 0.9563, 0.5449, 0.9043], ["Sn", 0.0481, 0.4401, 0.9396], ["O", 0.8012, 0.8054, 0.7831], ["O", 0.5907, 0.2321, 0.7244], ["O", 0.3735, 0.3578, 0.711], ["O", 0.6746, 0.1689, 0.794], ["O", 0.9384, 0.4989, 0.4926], ["Sn", 0.8395, 0.9965, 0.6719], ["Sn", 0.3062, 0.0401, 0.4952], ["Sn", 0.4313, 0.3697, 0.9162], ["O", 0.9654, 0.1956, 0.556], ["Sn", 0.3508, 0.3617, 0.7711], ["O", 0.8791, 0.431, 0.5703], ["Sn", 0.0347, 0.0085, 0.8442], ["O", 0.9789, 0.1782, 0.8477], ["O", 0.3215, 0.4126, 0.5275], ["O", 0.7632, 0.5375, 0.9454], ["O", 0.0284, 0.7078, 0.9562], ["O", 0.2076, 0.0662, 0.5425], ["Sn", 0.3942, 0.8786, 0.7385], ["O", 0.3855, 0.8826, 0.8846], ["O", 0.3822, 0.3922, 0.6352], ["O", 0.1326, 0.5285, 0.5464], ["O", 0.7599, 0.1315, 0.8743], ["O", 0.0289, 0.4141, 0.8371], ["O", 0.8291, 0.8951, 0.4531], ["O", 0.2174, 0.5594, 0.6905], ["O", 0.2331, 0.2412, 0.6594], ["O", 0.8696, 0.739, 0.5112], ["O", 0.2747, 0.8062, 0.6015], ["O", 0.3442, 0.2186, 0.4893], ["O", 0.5239, 0.2978, 0.5284], ["Si", 0.5053, 0.6365, 0.9305], ["O", 0.1093, 0.0667, 0.8959], ["O", 0.8855, 0.1137, 0.9419], ["O", 0.6258, 0.1775, 0.9669], ["Sn", 0.7261, 0.0132, 0.8257], ["O", 0.5698, 0.03, 0.8575], ["O", 0.5961, 0.4033, 0.6456], ["Sn", 0.4653, 0.5908, 0.7992], ["O", 0.4907, 0.6433, 0.6443], ["O", 0.7085, 0.8537, 0.8542], ["Sn", 0.238, 0.4081, 0.6675], ["O", 0.3017, 0.7609, 0.7691], ["O", 0.1466, 0.9999, 0.6455], ["O", 0.6342, 0.9726, 0.9321], ["O", 0.7249, 0.2378, 0.5772], ["Si", 0.8139, 0.5065, 0.9026], ["O", 0.7728, 0.2874, 0.4966], ["O", 0.0862, 0.7801, 0.6507], ["O", 0.3894, 0.6756, 0.8418], ["O", 0.7986, 0.6964, 0.7142], ["O", 0.3436, 0.5727, 0.5806], ["Sn", 0.495, 0.2959, 0.6749], ["O", 0.8789, 0.8434, 0.6438]]}, "structure_after_r2scan": {"lattice_angstrom": [[11.782, 0.0, 0.0], [0.0, 11.782, 0.0], [0.0, 0.0, 33.337]], "sites_fractional": [["Ga", 0.9639, 0.9501, 0.4394], ["In", 0.2343, 0.2452, 0.4399], ["Ga", 0.9943, 0.5339, 0.4444], ["In", 0.2287, 0.7276, 0.4521], ["Ga", 0.5254, 0.0344, 0.434], ["In", 0.7412, 0.2419, 0.4362], ["Ga", 0.5216, 0.5111, 0.4393], ["In", 0.7033, 0.7444, 0.4477], ["As", 0.1056, 0.3873, 0.4022], ["As", 0.3823, 0.1361, 0.3943], ["As", 0.1134, 0.8598, 0.3999], ["As", 0.3811, 0.6314, 0.4023], ["As", 0.6199, 0.3773, 0.3934], ["As", 0.892, 0.1197, 0.3999], ["As", 0.6096, 0.8795, 0.3957], ["As", 0.8681, 0.6381, 0.3998], ["Ga", 0.0007, 0.2513, 0.3544], ["In", 0.2462, 0.9951, 0.355], ["Ga", 0.9961, 0.7452, 0.3539], ["In", 0.2515, 0.5032, 0.3556], ["Ga", 0.5029, 0.2535, 0.3512], ["In", 0.753, 0.0013, 0.3534], ["Ga", 0.4931, 0.7508, 0.3538], ["In", 0.7563, 0.5038, 0.3526], ["As", 0.1151, 0.125, 0.3092], ["As", 0.385, 0.375, 0.3092], ["As", 0.1151, 0.625, 0.3092], ["As", 0.385, 0.875, 0.3092], ["As", 0.6151, 0.125, 0.3092], ["As", 0.885, 0.375, 0.3092], ["As", 0.6151, 0.625, 0.3092], ["As", 0.885, 0.875, 0.3092], ["Ga", 0.0, 0.0, 0.2651], ["In", 0.25, 0.25, 0.2651], ["Ga", 0.0, 0.5, 0.2651], ["In", 0.25, 0.75, 0.2651], ["Ga", 0.5, 0.0, 0.2651], ["In", 0.75, 0.25, 0.2651], ["Ga", 0.5, 0.5, 0.2651], ["In", 0.75, 0.75, 0.2651], ["As", 0.1151, 0.375, 0.2209], ["As", 0.385, 0.125, 0.2209], ["As", 0.1151, 0.875, 0.2209], ["As", 0.385, 0.625, 0.2209], ["As", 0.6151, 0.375, 0.2209], ["As", 0.885, 0.125, 0.2209], ["As", 0.6151, 0.875, 0.2209], ["As", 0.885, 0.625, 0.2209], ["Ga", 0.0, 0.25, 0.1767], ["In", 0.25, 0.0, 0.1767], ["Ga", 0.0, 0.75, 0.1767], ["In", 0.25, 0.5, 0.1767], ["Ga", 0.5, 0.25, 0.1767], ["In", 0.75, 0.0, 0.1767], ["Ga", 0.5, 0.75, 0.1767], ["In", 0.75, 0.5, 0.1767], ["As", 0.1151, 0.125, 0.1325], ["As", 0.385, 0.375, 0.1325], ["As", 0.1151, 0.625, 0.1325], ["As", 0.385, 0.875, 0.1325], ["As", 0.6151, 0.125, 0.1325], ["As", 0.885, 0.375, 0.1325], ["As", 0.6151, 0.625, 0.1325], ["As", 0.885, 0.875, 0.1325], ["Ga", 1.0, 0.9981, 0.0874], ["In", 0.2582, 0.2416, 0.0888], ["Ga", 0.0055, 0.4992, 0.0882], ["In", 0.2422, 0.7542, 0.0877], ["Ga", 0.5042, 0.9975, 0.0869], ["In", 0.749, 0.2502, 0.0889], ["Ga", 0.501, 0.5024, 0.0881], ["In", 0.7471, 0.7521, 0.0862], ["As", 0.124, 0.3667, 0.0457], ["As", 0.3923, 0.1214, 0.0418], ["As", 0.1256, 0.892, 0.0424], ["As", 0.3799, 0.6245, 0.0458], ["As", 0.6245, 0.3809, 0.0433], ["As", 0.8692, 0.1153, 0.0445], ["As", 0.6193, 0.8841, 0.039], ["As", 0.8925, 0.6281, 0.0442], ["Ga", 0.0039, 0.2298, 0.0075], ["In", 0.2638, 0.0254, 0.9863], ["Ga", 0.9838, 0.7817, 0.003], ["In", 0.2814, 0.4702, 0.0017], ["Ga", 0.5162, 0.2469, 0.0018], ["In", 0.7411, 0.0144, 0.9851], ["Ga", 0.4789, 0.7674, 0.0029], ["In", 0.7882, 0.4748, 0.0016], ["O", 0.6933, 0.9089, 0.6954], ["Sn", 0.7415, 0.2435, 0.7484], ["O", 0.1606, 0.9028, 0.9514], ["Sn", 0.0561, 0.2629, 0.8063], ["O", 0.9017, 0.903, 0.9783], ["O", 0.3739, 0.1758, 0.7751], ["O", 0.0196, 0.53, 0.7547], ["O", 0.5134, 0.7632, 0.7275], ["O", 0.6273, 0.9503, 0.7765], ["O", 0.2082, 0.1751, 0.8362], ["O", 0.9023, 0.233, 0.7737], ["O", 0.0416, 0.1556, 0.7153], ["O", 0.1343, 0.6448, 0.8073], ["O", 0.1741, 0.3229, 0.7693], ["Sn", 0.1803, 0.6161, 0.747], ["O", 0.6577, 0.8595, 0.5067], ["Sn", 0.2031, 0.1925, 0.898], ["Sn", 0.4035, 0.7602, 0.6407], ["O", 0.2716, 0.3462, 0.8925], ["O", 0.1636, 0.7378, 0.8866], ["O", 0.0796, 0.3593, 0.6424], ["Si", 0.4189, 0.3238, 0.5037], ["O", 0.4985, 0.1372, 0.6433], ["O", 0.6246, 0.1272, 0.463], ["Sn", 0.9579, 0.4698, 0.6268], ["O", 0.8289, 0.5558, 0.7929], ["Sn", 0.5983, 0.1202, 0.9077], ["Sn", 0.2487, 0.7599, 0.8327], ["O", 0.9744, 0.613, 0.5942], ["O", 0.82, 0.397, 0.6483], ["Sn", 0.9961, 0.7266, 0.9002], ["O", 0.3124, 0.125, 0.9354], ["O", 0.1745, 0.0863, 0.4629], ["O", 0.5173, 0.2526, 0.8897], ["O", 0.4654, 0.4046, 0.8067], ["O", 0.4008, 0.9652, 0.7907], ["Sn", 0.5707, 0.9972, 0.6618], ["Sn", 0.8546, 0.5279, 0.7328], ["Sn", 0.9165, 0.3354, 0.5221], ["O", 0.6103, 0.488, 0.5779], ["Sn", 0.9896, 0.5555, 0.815], ["O", 0.1705, 0.9169, 0.8254], ["O", 0.5469, 0.0362, 0.5443], ["O", 0.8804, 0.9921, 0.8057], ["Sn", 0.2815, 0.8, 0.9289], ["O", 0.4514, 0.8275, 0.5423], ["Sn", 0.9839, 0.7946, 0.5956], ["O", 0.6214, 0.6016, 0.4643], ["O", 0.3556, 0.6511, 0.9359], ["O", 0.5514, 0.7076, 0.8952], ["O", 0.318, 0.524, 0.7666], ["O", 0.4728, 0.0007, 0.7137], ["O", 0.9558, 0.9262, 0.7107], ["O", 0.4403, 0.3947, 0.4631], ["O", 0.7745, 0.0533, 0.5331], ["O", 0.4572, 0.964, 0.48], ["O", 0.077, 0.0824, 0.7891], ["Sn", 0.0878, 0.1588, 0.6601], ["O", 0.9197, 0.9439, 0.5741], ["O", 0.2318, 0.9651, 0.7375], ["O", 0.086, 0.7503, 0.7244], ["O", 0.2528, 0.863, 0.4954], ["O", 0.5966, 0.6548, 0.7963], ["Sn", 0.1514, 0.8875, 0.6896], ["O", 0.8043, 0.3596, 0.8947], ["O", 0.3765, 0.8639, 0.9747], ["O", 0.7405, 0.5667, 0.8689], ["O", 0.0483, 0.2808, 0.9122], ["Sn", 0.4742, 0.4918, 0.6128], ["Sn", 0.5214, 0.0867, 0.7646], ["O", 0.0433, 0.2682, 0.4902], ["O", 0.7231, 0.0328, 0.6298], ["O", 0.0902, 0.1184, 0.98], ["Sn", 0.2508, 0.0524, 0.7922], ["Sn", 0.5421, 0.869, 0.8854], ["O", 0.1108, 0.758, 0.5539], ["O", 0.9454, 0.564, 0.6793], ["O", 0.7997, 0.1017, 0.7186], ["Si", 0.2756, 0.521, 0.5424], ["O", 0.0795, 0.6435, 0.4724], ["Sn", 0.7448, 0.6861, 0.8278], ["Sn", 0.9423, 0.0698, 0.7511], ["O", 0.3075, 0.8096, 0.6874], ["O", 0.5074, 0.4998, 0.9138], ["O", 0.9779, 0.9884, 0.4941], ["Sn", 0.2873, 0.7778, 0.5466], ["Sn", 0.6433, 0.1661, 0.524], ["Sn", 0.021, 0.6202, 0.5309], ["O", 0.9313, 0.3608, 0.9793], ["O", 0.294, 0.6339, 0.5126], ["O", 0.9592, 0.8953, 0.891], ["O", 0.749, 0.4008, 0.7309], ["O", 0.52, 0.8711, 0.6305], ["O", 0.9283, 0.6934, 0.8466], ["Sn", 0.0696, 0.1163, 0.5151], ["O", 0.9285, 0.1096, 0.64], ["Sn", 0.8836, 0.2159, 0.8964], ["Sn", 0.6687, 0.8013, 0.7435], ["O", 0.4083, 0.3479, 0.9764], ["Sn", 0.0116, 0.9963, 0.9451], ["O", 0.5524, 0.6625, 0.9718], ["O", 0.1798, 0.501, 0.9529], ["Si", 0.5366, 0.9153, 0.5214], ["Sn", 0.713, 0.3784, 0.6038], ["Sn", 0.944, 0.7347, 0.6875], ["Sn", 0.8371, 0.8978, 0.5185], ["Sn", 0.8399, 0.0984, 0.5874], ["O", 0.946, 0.5335, 0.9034], ["Sn", 0.0397, 0.4315, 0.9396], ["O", 0.788, 0.7903, 0.7837], ["O", 0.5805, 0.2135, 0.7232], ["O", 0.3765, 0.3547, 0.7134], ["O", 0.6618, 0.1587, 0.7939], ["O", 0.9368, 0.4935, 0.4967], ["Sn", 0.8348, 0.9816, 0.6712], ["Sn", 0.3041, 0.0312, 0.4974], ["Sn", 0.4204, 0.3611, 0.9165], ["O", 0.9628, 0.1881, 0.5575], ["Sn", 0.3392, 0.347, 0.7725], ["O", 0.8731, 0.4108, 0.5733], ["Sn", 0.0215, 0.9976, 0.8447], ["O", 0.9653, 0.1676, 0.8475], ["O", 0.3304, 0.4007, 0.5295], ["O", 0.7548, 0.5267, 0.9459], ["O", 0.0111, 0.698, 0.9569], ["O", 0.2064, 0.0626, 0.5444], ["Sn", 0.3827, 0.8653, 0.7396], ["O", 0.3647, 0.8616, 0.8799], ["O", 0.3674, 0.375, 0.6356], ["O", 0.1397, 0.504, 0.5474], ["O", 0.7473, 0.1189, 0.875], ["O", 0.0198, 0.4039, 0.8359], ["O", 0.8443, 0.8578, 0.4596], ["O", 0.2013, 0.5423, 0.6928], ["O", 0.2369, 0.2233, 0.672], ["O", 0.8922, 0.7455, 0.5404], ["O", 0.2838, 0.8006, 0.604], ["O", 0.3483, 0.2075, 0.4901], ["O", 0.5283, 0.2874, 0.5293], ["Si", 0.4927, 0.6292, 0.9296], ["O", 0.0961, 0.0581, 0.8958], ["O", 0.8747, 0.1067, 0.9421], ["O", 0.6193, 0.1686, 0.9671], ["Sn", 0.7137, 0.0041, 0.8265], ["O", 0.5539, 0.0223, 0.8565], ["O", 0.5838, 0.3783, 0.6461], ["Sn", 0.4514, 0.5728, 0.8027], ["O", 0.4757, 0.617, 0.6513], ["O", 0.694, 0.8446, 0.8541], ["Sn", 0.2336, 0.3905, 0.6731], ["O", 0.2952, 0.7481, 0.7717], ["O", 0.1426, 0.0038, 0.6485], ["O", 0.6103, 0.9619, 0.9317], ["O", 0.7176, 0.2231, 0.5789], ["Si", 0.8038, 0.4959, 0.903], ["O", 0.7716, 0.2771, 0.4978], ["O", 0.0737, 0.7781, 0.6481], ["O", 0.3662, 0.6463, 0.8449], ["O", 0.7945, 0.6843, 0.7147], ["O", 0.3448, 0.5632, 0.5821], ["Sn", 0.4791, 0.2735, 0.6749], ["O", 0.8633, 0.8237, 0.643]]}, "definitions": "The barrier for holes is the channel's valence edge less the insulator's, and that for electrons is the insulator's conduction edge less the channel's. By our own rule, the glass's valence edge passes over one filled level for every 20 anions, which in oxides usually puts it 0.2 to 0.7 eV under the highest, and with nitrogen can put it further. Its conduction edge passes over up to as many empty levels that are spread over fewer than ten atoms.", "notes_on_the_results": {"why_null": "Most of this design's stacks have no gap, so charge can cross their interfaces and pin the line-up. The mean barriers are left null, as are those of each stack with no gap."}, "run_times": ["r²SCAN and HSE06 on the channel's crystal in our DFT code (8 atoms): 279 s on 16 vCPUs (AMD EPYC).", "melt, quench and vibrations of the glass with PET-MAD, 6 runs (111 atoms): 1,186 to 2,713 s each on 4 vCPUs (AMD EPYC, Intel Xeon).", "r²SCAN relaxation of the glass in our DFT code, 6 runs (111 atoms): 157 to 743 s each on 16 vCPUs (AMD EPYC, Intel Xeon).", "levels of the glass in our DFT code, once with HSE06 and twice with dielectric-dependent PBE0, 6 runs (111 atoms): 330 to 728 s each on 16 vCPUs (AMD EPYC, Intel Xeon).", "melt and quench of the insulator on the channel with PET-MAD, 10 runs (250 atoms): 795 to 1,594 s each on 16 vCPUs (AMD EPYC, Intel Xeon).", "r²SCAN relaxation of the stack in our DFT code, 10 runs (250 atoms): 312 to 698 s each on 16 vCPUs (AMD EPYC, Intel Xeon)."]}